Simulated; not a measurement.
{"material": "amorphous Sn₀.₆Nb₀.₄O₂.₂ on monolayer WS₂", "family": "amorphous insulators on monolayer channels", "design": {"channel": "WS2", "host": "Sn", "guest": "Nb", "share": 0.4, "nitrogen": 0}, "what": "one periodic stack of amorphous Sn₀.₆Nb₀.₄O₂.₂ and monolayer WS₂, with two interfaces", "formula": "Nb14Sn21W12H8O81S24", "method": "A stack is periodic, with one perfect trigonal prismatic sheet of 12 formula units between the two faces of a film of the insulator. The film was melted and quenched alone by the learned potential PET-MAD, with every mass set to 25 u, and four hydrogens on each face, which extra anions balance (two H₂O in an oxide). Restraints kept it within 21 Å, the anions apart, and each hydrogen on an anion near its face. That potential, with D3's dispersion, laid the sheet on the film and set the stack's height. Then r²SCAN+rVV10 relaxed its atoms for up to about eight steps at Γ, and r²SCAN at one other k-point lined up the sheet and the film's middle by the potentials at their atoms. The insulator's edges are medians over 6 cells of the glass alone, which PET-MAD quenched and r²SCAN relaxed. They are from PBE0 with 1/ε∞ of exact exchange, in one snapshot of PET-MAD's zero-point and 300 K vibrations. The sheet is cut from the 2H crystal, as r²SCAN+rVV10 relaxes that. Its edges are the free sheet's in HSE06, each moved as spin–orbit coupling moves r²SCAN's. The code is our DFT code, but for the crystal, the spin–orbit shifts and the glass's ε∞, which are VASP's.", "check_against_measurements": {"summary": "This method failed its check, against 20 barriers for holes by photoemission on MoS₂ and WS₂ of one or more layers. A change of insulator was 1.31 eV off (root mean square), where 0.5 was allowed and predicting no change gives 1.28. The values were 1.0 eV off, and the worst, one each of TiO₂ and ZnO, 2.5 eV. Three changes of channel on silica were 0.95 eV off, against 0.57. Six conduction edges by internal photoemission were from 0.4 eV too low to 1.4 eV too high. These figures are from before hydrogen was tethered to the anions in the melt. The channel's gap, which the barrier for electrons subtracts, is unchecked, as are the density, the permittivity and the bonds.", "properties": {}}, "caveats": ["The barriers rest on the dipoles of the film's faces, which the potential and the assumed amount of hydrogen set, and the standard errors leave that out. The potential feels no long-range field, and nothing keeps a film unpolarised. So a stack's barriers are for the film's middle, between faces whose own can differ by 2 eV. An insulator that is grown on a sheet may meet it quite differently, and its screening of the sheet's gap isn't included.", "A stack has a gap if r²SCAN gives it over 0.3 eV at its one k-point. The others are averaged in, and the mean is unsound if they are the majority.", "By our own rule, a cell is partly crystallised if its cations' strongest Bragg peak is over half a perfect crystal's. Glassy ones have 0.15 to 0.4 of it, and some lie between.", "The hybrid's gaps of these glasses can miss those of real films by about 2 eV either way. Silica's is 9.9 eV against a measured 8.9 (Afanas'ev and Stesmans, 2000).", "The quick quench leaves defects in some films, such as molecules of water, or silicon with under four anions."], "this_stack": {"electron_barrier_ev": -0.462, "hole_barrier_ev": 2.695, "r2scan_gap_at_one_k_point_ev": 1.57}, "mean_of_all_stacks": {"electron_barrier_ev": -0.591, "hole_barrier_ev": 2.825, "percent_with_a_gap": 87.5}, "partly_crystallised": false, "strongest_bragg_peak_of_the_cations": 0.244, "closest_pair_across_without_hydrogen": {"atoms": "S–O", "angstrom": 2.92}, "hydrogens_on_no_anion": 0, "oxygens_with_two_or_more_hydrogens": 1, "quench_ps": 15.0, "structure_from_learned_potential": {"lattice_angstrom": [[10.97, 0.0, 0.0], [-5.485, 9.5, 0.0], [0.0, 0.0, 24.831]], "sites_fractional": [["W", 0.1638, 0.6564, 0.068], ["S", 0.8307, 0.3236, 0.0062], ["S", 0.8297, 0.3225, 0.1315], ["W", 0.3305, 0.9901, 0.0683], ["S", 0.9954, 0.6561, 0.0062], ["S", 0.9978, 0.6571, 0.1316], ["W", 0.1638, 0.1573, 0.0686], ["S", 0.8288, 0.822, 0.0067], ["S", 0.8306, 0.824, 0.1318], ["W", 0.3306, 0.4901, 0.0683], ["S", 0.9973, 0.1575, 0.0056], ["S", 0.9972, 0.1578, 0.1317], ["W", 0.4969, 0.8233, 0.0683], ["S", 0.1634, 0.4896, 0.0051], ["S", 0.165, 0.4912, 0.1308], ["W", 0.4964, 0.323, 0.0691], ["S", 0.1636, 0.9903, 0.0057], ["S", 0.1645, 0.9904, 0.1314], ["W", 0.6625, 0.6565, 0.0696], ["S", 0.3307, 0.3233, 0.0056], ["S", 0.33, 0.3238, 0.1317], ["W", 0.831, 0.9906, 0.0684], ["S", 0.4979, 0.657, 0.0056], ["S", 0.4959, 0.6576, 0.1318], ["W", 0.6637, 0.1564, 0.0685], ["S", 0.3307, 0.8239, 0.0051], ["S", 0.3298, 0.8231, 0.1306], ["W", 0.8301, 0.4896, 0.0692], ["S", 0.4976, 0.1573, 0.0056], ["S", 0.4967, 0.1559, 0.1313], ["W", 0.9971, 0.8236, 0.0688], ["S", 0.6633, 0.4902, 0.0072], ["S", 0.6634, 0.49, 0.1323], ["W", 0.9978, 0.3237, 0.0686], ["S", 0.6641, 0.9903, 0.0053], ["S", 0.6644, 0.9901, 0.1307], ["O", 0.7935, 0.2265, 0.2844], ["O", 0.6814, 0.2272, 0.39], ["O", 0.2201, 0.3025, 0.6361], ["O", 0.241, 0.6359, 0.3723], ["O", 0.5301, 0.2504, 0.2701], ["Nb", 0.2729, 0.3372, 0.8149], ["Nb", 0.5417, 0.2303, 0.6251], ["O", 0.9863, 0.0783, 0.8743], ["Sn", 0.383, 0.389, 0.4783], ["Nb", 0.0016, 0.994, 0.7293], ["O", 0.3748, 0.1773, 0.5944], ["O", 0.9392, 0.1048, 0.6806], ["Sn", 0.1141, 0.9378, 0.385], ["O", 0.0321, 0.8978, 0.7907], ["Sn", 0.6434, 0.741, 0.6719], ["O", 0.6882, 0.1824, 0.6067], ["O", 0.0395, 0.3302, 0.5204], ["Sn", 0.795, 0.6063, 0.7194], ["O", 0.7249, 0.8896, 0.4559], ["O", 0.9465, 0.591, 0.5944], ["O", 0.1255, 0.5903, 0.4793], ["O", 0.7382, 0.5363, 0.4097], ["O", 0.3914, 0.4517, 0.3189], ["O", 0.7759, 0.1584, 0.8403], ["O", 0.1593, 0.5324, 0.6812], ["O", 0.9157, 0.8106, 0.3525], ["Sn", 0.3425, 0.637, 0.7239], ["O", 0.0838, 0.3357, 0.3276], ["O", 0.7537, 0.6616, 0.6346], ["Sn", 0.5061, 0.0376, 0.4127], ["O", 0.1165, 0.9188, 0.5849], ["Sn", 0.5784, 0.514, 0.3524], ["O", 0.2033, 0.8456, 0.4924], ["Sn", 0.9721, 0.5062, 0.6594], ["O", 0.0203, 0.6449, 0.8358], ["O", 0.1217, 0.0264, 0.6751], ["O", 0.2267, 0.7341, 0.5923], ["O", 0.0385, 0.6287, 0.2977], ["Nb", 0.0838, 0.7652, 0.5504], ["O", 0.9804, 0.3222, 0.7553], ["O", 0.0608, 0.7331, 0.403], ["O", 0.4405, 0.495, 0.8323], ["Sn", 0.2329, 0.2903, 0.3531], ["O", 0.1339, 0.3505, 0.8503], ["O", 0.4954, 0.2094, 0.7004], ["Nb", 0.1369, 0.7584, 0.7833], ["O", 0.8232, 0.0305, 0.3496], ["O", 0.4011, 0.5757, 0.4725], ["O", 0.2569, 0.9506, 0.7452], ["O", 0.2773, 0.1867, 0.851], ["O", 0.4414, 0.6665, 0.6472], ["Nb", 0.2372, 0.742, 0.4311], ["O", 0.5308, 0.9744, 0.3413], ["O", 0.4449, 0.0056, 0.6365], ["O", 0.2512, 0.6819, 0.7854], ["O", 0.6696, 0.0828, 0.7182], ["O", 0.6452, 0.4104, 0.5991], ["O", 0.2961, 0.9388, 0.3951], ["O", 0.5545, 0.7724, 0.7505], ["O", 0.4885, 0.0017, 0.7939], ["Sn", 0.6155, 0.6641, 0.8091], ["O", 0.5834, 0.4491, 0.5046], ["Sn", 0.8958, 0.5973, 0.3545], ["O", 0.5082, 0.1532, 0.4735], ["O", 0.0117, 0.4099, 0.2377], ["O", 0.2412, 0.2243, 0.5194], ["O", 0.5036, 0.8557, 0.5513], ["Nb", 0.4345, 0.0184, 0.7221], ["Sn", 0.5505, 0.7618, 0.4945], ["O", 0.2851, 0.6337, 0.257], ["Nb", 0.9507, 0.2099, 0.814], ["O", 0.5977, 0.577, 0.7265], ["O", 0.1187, 0.1843, 0.7667], ["Sn", 0.6437, 0.3478, 0.4491], ["O", 0.787, 0.4323, 0.6957], ["O", 0.9996, 0.9938, 0.4322], ["Sn", 0.1662, 0.126, 0.5973], ["O", 0.0134, 0.6783, 0.7201], ["Nb", 0.7982, 0.8792, 0.3882], ["O", 0.6795, 0.9206, 0.6363], ["Nb", 0.4084, 0.8233, 0.6152], ["Nb", 0.9726, 0.4028, 0.471], ["Nb", 0.1531, 0.5467, 0.3035], ["O", 0.8063, 0.4535, 0.9034], ["Sn", 0.043, 0.1577, 0.4857], ["Sn", 0.8624, 0.6419, 0.8764], ["Nb", 0.732, 0.5903, 0.5602], ["O", 0.7251, 0.5181, 0.3045], ["O", 0.6494, 0.8367, 0.8494], ["O", 0.8328, 0.8177, 0.7143], ["O", 0.8125, 0.3951, 0.4971], ["O", 0.9839, 0.0618, 0.5562], ["O", 0.2858, 0.4371, 0.7433], ["O", 0.9439, 0.4414, 0.3874], ["O", 0.4656, 0.353, 0.408], ["O", 0.6751, 0.6344, 0.8935], ["O", 0.8561, 0.0258, 0.7773], ["O", 0.4424, 0.8423, 0.4457], ["O", 0.8951, 0.7016, 0.5187], ["O", 0.9797, 0.8324, 0.9069], ["O", 0.7769, 0.625, 0.8016], ["O", 0.1898, 0.1005, 0.3355], ["O", 0.2413, 0.9029, 0.851], ["O", 0.6367, 0.7163, 0.3661], ["Nb", 0.7727, 0.1142, 0.655], ["Sn", 0.1148, 0.9914, 0.8617], ["Sn", 0.6524, 0.9724, 0.7959], ["O", 0.6373, 0.6874, 0.5486], ["O", 0.4955, 0.9679, 0.2248], ["Sn", 0.1054, 0.3204, 0.6913], ["O", 0.9193, 0.2147, 0.4353], ["O", 0.2001, 0.3069, 0.4305], ["O", 0.38, 0.8255, 0.6976], ["O", 0.9416, 0.3126, 0.645], ["Sn", 0.5846, 0.1082, 0.2821], ["Sn", 0.8689, 0.2369, 0.3585], ["H", 0.9175, 0.331, 0.2513], ["H", 0.9906, 0.4685, 0.2151], ["H", 0.6136, 0.3432, 0.2761], ["H", 0.4515, 0.8746, 0.2406], ["H", 0.3388, 0.9673, 0.8404], ["H", 0.8944, 0.9967, 0.8814], ["H", 0.6867, 0.7165, 0.9124], ["H", 0.7104, 0.4078, 0.9159]]}, "structure_after_r2scan": {"lattice_angstrom": [[10.97, 0.0, 0.0], [-5.485, 9.5, 0.0], [0.0, 0.0, 24.831]], "sites_fractional": [["W", 0.1583, 0.6433, 0.0688], ["S", 0.8246, 0.3097, 0.0067], ["S", 0.8238, 0.3089, 0.1327], ["W", 0.325, 0.9769, 0.0695], ["S", 0.99, 0.6435, 0.0065], ["S", 0.9922, 0.6433, 0.1327], ["W", 0.1583, 0.1441, 0.0699], ["S", 0.8237, 0.8099, 0.0074], ["S", 0.8252, 0.8108, 0.1334], ["W", 0.3253, 0.4771, 0.0693], ["S", 0.9917, 0.1439, 0.0066], ["S", 0.9917, 0.1442, 0.1332], ["W", 0.4914, 0.8102, 0.0695], ["S", 0.158, 0.4762, 0.0058], ["S", 0.1597, 0.4777, 0.1321], ["W", 0.4909, 0.3097, 0.07], ["S", 0.1584, 0.9778, 0.0066], ["S", 0.1586, 0.9771, 0.1329], ["W", 0.6576, 0.6436, 0.0705], ["S", 0.3248, 0.3099, 0.0063], ["S", 0.3248, 0.3108, 0.1331], ["W", 0.8251, 0.9773, 0.0698], ["S", 0.4923, 0.644, 0.0064], ["S", 0.4906, 0.6437, 0.1331], ["W", 0.6576, 0.1428, 0.0696], ["S", 0.3252, 0.8106, 0.0059], ["S", 0.3235, 0.8088, 0.1321], ["W", 0.8243, 0.4763, 0.0699], ["S", 0.4916, 0.1438, 0.0063], ["S", 0.4912, 0.1434, 0.1328], ["W", 0.9915, 0.8105, 0.0698], ["S", 0.6573, 0.4768, 0.0075], ["S", 0.6577, 0.4762, 0.1335], ["W", 0.9917, 0.3103, 0.0697], ["S", 0.6586, 0.9769, 0.0062], ["S", 0.6587, 0.9765, 0.1325], ["O", 0.7904, 0.2294, 0.2847], ["O", 0.6842, 0.2316, 0.3914], ["O", 0.2198, 0.3077, 0.6331], ["O", 0.2372, 0.6348, 0.3745], ["O", 0.5226, 0.2464, 0.2803], ["Nb", 0.2753, 0.3397, 0.8141], ["Nb", 0.5411, 0.2291, 0.6223], ["O", 0.9881, 0.0815, 0.8728], ["Sn", 0.3852, 0.3916, 0.4772], ["Nb", 0.0037, 0.9985, 0.7293], ["O", 0.3733, 0.1792, 0.5928], ["O", 0.9429, 0.111, 0.6797], ["Sn", 0.1165, 0.9431, 0.3848], ["O", 0.0381, 0.9049, 0.79], ["Sn", 0.6453, 0.742, 0.6715], ["O", 0.6891, 0.1821, 0.6048], ["O", 0.0423, 0.3365, 0.519], ["Sn", 0.8008, 0.6123, 0.7202], ["O", 0.7279, 0.8984, 0.4554], ["O", 0.945, 0.5934, 0.5936], ["O", 0.1255, 0.5977, 0.4808], ["O", 0.7404, 0.5419, 0.4107], ["O", 0.394, 0.4558, 0.3193], ["O", 0.7784, 0.1604, 0.8382], ["O", 0.162, 0.5375, 0.6799], ["O", 0.9186, 0.8163, 0.3525], ["Sn", 0.345, 0.6387, 0.7237], ["O", 0.0828, 0.3416, 0.3262], ["O", 0.7558, 0.6646, 0.6335], ["Sn", 0.5083, 0.0423, 0.4132], ["O", 0.1122, 0.9201, 0.5841], ["Sn", 0.58, 0.5178, 0.3531], ["O", 0.2096, 0.8546, 0.493], ["Sn", 0.9752, 0.5126, 0.6589], ["O", 0.0231, 0.653, 0.834], ["O", 0.1251, 0.034, 0.6747], ["O", 0.224, 0.7337, 0.5924], ["O", 0.0442, 0.6449, 0.3], ["Nb", 0.0843, 0.7684, 0.549], ["O", 0.9833, 0.3243, 0.754], ["O", 0.063, 0.7399, 0.4048], ["O", 0.4425, 0.5003, 0.8299], ["Sn", 0.2306, 0.2948, 0.3508], ["O", 0.1382, 0.3562, 0.8491], ["O", 0.5002, 0.2126, 0.6975], ["Nb", 0.1427, 0.7645, 0.7824], ["O", 0.8286, 0.0373, 0.349], ["O", 0.408, 0.5801, 0.4698], ["O", 0.2623, 0.9559, 0.7435], ["O", 0.2788, 0.1897, 0.8512], ["O", 0.443, 0.6676, 0.6469], ["Nb", 0.2388, 0.7468, 0.4316], ["O", 0.536, 0.9769, 0.343], ["O", 0.4448, 0.006, 0.6344], ["O", 0.2528, 0.6827, 0.7844], ["O", 0.671, 0.0822, 0.7159], ["O", 0.648, 0.4122, 0.5994], ["O", 0.2987, 0.9447, 0.3946], ["O", 0.5575, 0.7739, 0.7493], ["O", 0.4914, 0.0027, 0.7923], ["Sn", 0.6198, 0.6684, 0.8091], ["O", 0.5832, 0.4491, 0.5052], ["Sn", 0.8975, 0.605, 0.3556], ["O", 0.5085, 0.1568, 0.4741], ["O", 0.003, 0.4265, 0.239], ["O", 0.2421, 0.2285, 0.5182], ["O", 0.5033, 0.8508, 0.5515], ["Nb", 0.4393, 0.0222, 0.7204], ["Sn", 0.5555, 0.7652, 0.4936], ["O", 0.287, 0.6419, 0.2601], ["Nb", 0.9555, 0.2149, 0.8136], ["O", 0.6021, 0.5787, 0.7257], ["O", 0.12, 0.187, 0.7678], ["Sn", 0.6454, 0.3514, 0.4493], ["O", 0.7937, 0.4389, 0.6973], ["O", 0.002, 0.9983, 0.4321], ["Sn", 0.1658, 0.1281, 0.5966], ["O", 0.0193, 0.6879, 0.7186], ["Nb", 0.8008, 0.8854, 0.3877], ["O", 0.6857, 0.9213, 0.6354], ["Nb", 0.4061, 0.822, 0.6148], ["Nb", 0.974, 0.4102, 0.4703], ["Nb", 0.1506, 0.5537, 0.3042], ["O", 0.8119, 0.4548, 0.9008], ["Sn", 0.0455, 0.1644, 0.4845], ["Sn", 0.8653, 0.6442, 0.8773], ["Nb", 0.7359, 0.5921, 0.5602], ["O", 0.7269, 0.5225, 0.3055], ["O", 0.6531, 0.841, 0.8479], ["O", 0.8354, 0.8215, 0.7137], ["O", 0.8129, 0.3988, 0.4974], ["O", 0.9847, 0.0693, 0.5552], ["O", 0.2864, 0.4382, 0.7414], ["O", 0.9444, 0.4462, 0.3876], ["O", 0.47, 0.3555, 0.4081], ["O", 0.6763, 0.6348, 0.8923], ["O", 0.8589, 0.0296, 0.7759], ["O", 0.4442, 0.8473, 0.4462], ["O", 0.8971, 0.7008, 0.5163], ["O", 0.9816, 0.8357, 0.9063], ["O", 0.7817, 0.6314, 0.8016], ["O", 0.1885, 0.1047, 0.3352], ["O", 0.2442, 0.9079, 0.8497], ["O", 0.6397, 0.7207, 0.3664], ["Nb", 0.7757, 0.1159, 0.6527], ["Sn", 0.1166, 0.9948, 0.8621], ["Sn", 0.6566, 0.9763, 0.7944], ["O", 0.6433, 0.6917, 0.5467], ["O", 0.4879, 0.9656, 0.226], ["Sn", 0.107, 0.3255, 0.6893], ["O", 0.9234, 0.2219, 0.4347], ["O", 0.204, 0.3123, 0.4287], ["O", 0.3827, 0.8274, 0.6968], ["O", 0.9418, 0.3177, 0.6439], ["Sn", 0.5821, 0.1055, 0.2822], ["Sn", 0.8691, 0.2415, 0.3581], ["H", 0.912, 0.3422, 0.2515], ["H", 0.9766, 0.4854, 0.2189], ["H", 0.6087, 0.3392, 0.2809], ["H", 0.4437, 0.8718, 0.2417], ["H", 0.3425, 0.9725, 0.8401], ["H", 0.8967, 0.0024, 0.8825], ["H", 0.683, 0.7102, 0.9146], ["H", 0.7173, 0.4072, 0.915]]}, "definitions": "The barrier for holes is the channel's valence edge less the insulator's, and that for electrons is the insulator's conduction edge less the channel's. By our own rule, the glass's valence edge passes over one filled level for every 20 anions, which in oxides usually puts it 0.2 to 0.7 eV under the highest, and with nitrogen can put it further. Its conduction edge passes over up to as many empty levels that are spread over fewer than ten atoms.", "run_times": ["r²SCAN and HSE06 on the channel in our DFT code, 2 runs (3 to 12 atoms): 22 to 28 s each on 16 vCPUs (AMD EPYC, Intel Xeon).", "melt, quench and vibrations of the glass with PET-MAD, 6 runs (112 atoms): 1,135 to 2,497 s each on 4 vCPUs (AMD EPYC, Intel Xeon).", "r²SCAN relaxation of the glass in our DFT code, 6 runs (112 atoms): 429 to 969 s each on 16 vCPUs (AMD EPYC, Intel Xeon).", "levels of the glass in our DFT code, once with HSE06 and twice with dielectric-dependent PBE0, 6 runs (112 atoms): 413 to 642 s each on 16 vCPUs (AMD EPYC).", "melt and quench of the film with PET-MAD, 16 runs (124 atoms): 778 to 4,489 s each on 4 vCPUs (AMD EPYC, Intel Xeon).", "relaxation of the sheet on the film with PET-MAD and D3, 16 runs (160 atoms): 489 to 1,109 s each on 4 vCPUs (AMD EPYC).", "r²SCAN+rVV10 relaxation of the stack in our DFT code, 16 runs (160 atoms): 60 to 154 s each on 16 vCPUs (AMD EPYC, Intel Xeon)."]}